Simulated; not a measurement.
{"formula": "Sr2Pd2Ga", "space_group": "Fdd2", "property": "orbital make-up of the electronic states", "method": {"name": "r²SCAN, with Löwdin's projections of the states", "program": "our DFT code", "known_error": "In our tests on 61 crystals, our DFT code and VASP agreed within 0.05 eV on a centre and 1 point on a share nine times in ten, but another choice of orbitals often changes a share by 10 to 60% of itself, and typically moves a centre by 0.1 eV, or by 0.3 for an early metal's d and 0.7 for a metal's p."}, "notes": ["Our DFT code projects the states on free atoms' orbitals, made orthogonal by Löwdin's method, and our own script averages over energy, so counts and shares are approximate.", "A shell's centre is the mean energy of the middle 80% of its filled states, over all its element's atoms, and its marks are the means around their 10% and 90% points. Its count includes its share of the bonds, so a formally empty shell has one too.", "Energies are from the Fermi level, and states are counted down to −12 eV, or −17 for Ga 4s and Ga 4p. A shell may have gaps between its marks, so its centre is a mean and needn't be a level. Weight in a distant band can pull a mark far out, and the centre too.", "Densities of states are of both spins, and are converged to about 5%, except beside narrow peaks and in dips. Those at the Fermi level are averaged over about 0.1 eV, so beside a steep edge they take in its tail.", "The rest of the states lies in shells that aren't named, such as most elements' outer s, or in no orbital, as between the atoms. Most metals' empty p shells aren't projected on, so their neighbours' counts and shares take in part of that weight.", "The empty d shell of Sr is projected on for the shares, and not for the counts.", "The d shell of Sr is wide enough to take in part of the neighbours' states, so its weight at the Fermi level can be too high."], "caution": "The crystal's structure or ground state is in some doubt; see the notes after the results.", "structure": {"cell": {"a": 10.292, "b": 15.863, "c": 5.948}, "sites": [["Sr", "16b", 0.0821, 0.201, 0], ["Pd", "16b", 0.0887, 0.1282, 0.4948], ["Ga", "8a", 0, 0, 0.276]], "relaxed_in": "r²SCAN", "starting_structure": "a calculated one, made by putting other elements into a structure from the Materials Project or the Crystallography Open Database and relaxing it with the learned potential PET-OMat"}, "values": {"filled_shells": {"Pd 4d": {"electrons_per_atom": 9.5, "centre_eV": -2.99, "lower_mark_eV": -3.8, "upper_mark_eV": -2.1}, "Ga 4s": {"electrons_per_atom": 1.4, "centre_eV": -6.28, "lower_mark_eV": -7.4, "upper_mark_eV": -1.6}, "Ga 4p": {"electrons_per_atom": 2.7, "centre_eV": -2.03, "lower_mark_eV": -4.0, "upper_mark_eV": -0.2}}, "states_at_the_fermi_level_per_eV_per_atom": 0.52, "mean_states_per_eV_per_atom_in_ranges_from_the_fermi_level": {"−1.5 to 0 eV": 0.42, "−0.3 to 0 eV": 0.63, "0 to 0.3 eV": 0.39, "0 to 1.5 eV": 0.52}, "shares_at_the_fermi_level_percent": {"Ga 4p": 41, "Sr 4d": 30, "Pd 4d": 16, "Ga 4s": 1, "the rest": 13}, "states_at_the_fermi_level_per_eV_per_atom_of_its_element": {"Sr 4d": 0.39, "Pd 4d": 0.2, "Ga 4s": 0.031, "Ga 4p": 1.06}}, "ground_state": {"method": "r²SCAN", "program": "our DFT code", "energy_above_hull_meV_per_atom": 0, "magnetic_order": "none"}, "notes_on_the_results": {"notes": ["Within 1.5 eV of the Fermi level the density of states, per eV and atom and averaged over about 0.1 eV, is highest (0.84) at +0.85 eV. Within 1.5 eV of the Fermi level it is lowest (0.17) at +0.55 eV.", "The remaining notes are on the crystal's structure and ground state.", "Learned potentials relaxed some other structures of this formula and put them higher, and DFT didn't calculate them, so one may still be lower."]}, "run_times": {"this_property": ["Our DFT code, r²SCAN single point with density of states, 2 runs (10 atoms, 7×7×7 k-mesh, 14×14×14 k-mesh for the density of states): 1.8 to 1.9 min each on 16 vCPUs (AMD EPYC).", "Of these, the runs added for the analysis of the shells (methods run: r²SCAN) used 31 vCPU-minutes.", "Of these, the runs added for the analysis of the Fermi level (methods run: r²SCAN) used 29 vCPU-minutes.", "A calculation may also rest on runs that weren't added for it."]}}